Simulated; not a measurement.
{"formula": "Cs3InSb2", "space_group": "Ibam", "property": "effective masses", "method": {"name": "r²SCAN+rVV10 without spin–orbit coupling or phonons, as the bare bands' conductivity masses, averaged over each edge's carriers at 300 K", "program": "The DFT code and BoltzTraP2 26.3.1", "known_error": "In our tests against HSE06 with spin–orbit coupling, r²SCAN's mean masses were 8% off for the electrons of 12 semiconductors and 13% off for the holes of nine, which were mostly too light."}, "notes": ["A carrier's mass is the harmonic mean over directions.", "The distance to the next band is the least at one k-point, among the states within 0.1 eV of the edge.", "Spin–orbit coupling on its heavy atoms can change the masses markedly.", "Coordinates of k are in the reciprocal axes of the conventional cell.", "The remaining notes are on the crystal's structure and ground state.", "Without spin–orbit coupling, a narrow gap in r²SCAN+rVV10 of a compound of Sb, Te, Hg or Tl can be too wide as well as too narrow."], "values": {"electron_mass_mₑ": 0.22, "electron_masses_by_direction_mₑ": {"along a": 0.2, "along c": 0.22, "along b": 0.25}, "electron_density_of_states_mass_mₑ": 0.21, "effective_density_of_conduction_states_at_300_K_per_cm3": 2.4e+18, "conduction_bottom_at": "Γ", "distance_to_the_next_conduction_band_eV": 0.47, "hole_mass_mₑ": 1.7, "hole_masses_by_direction_mₑ": {"along a": 1.2, "along c": 1.4, "along b": 4.2}, "hole_density_of_states_mass_mₑ": 2.6, "effective_density_of_valence_states_at_300_K_per_cm3": 1.1e+20, "valence_top_at": "near k = (0, 0.5, 0)", "distance_to_the_next_valence_band_eV": 0.02}, "structure": {"cell": {"a": 8.871, "b": 16.301, "c": 7.633}, "sites": [["Cs", "4a", 0, 0, 0.25], ["Cs", "8j", 0.2215, 0.3293, 0], ["In", "4b", 0.5, 0, 0.25], ["Sb", "8j", 0.1782, 0.5955, 0]], "relaxed_in": "r²SCAN+rVV10", "starting_structure": "a calculated one from the Open Quantum Materials Database"}, "ground_state": {"method": "r²SCAN+rVV10", "program": "dft", "energy_above_hull_meV_per_atom": 0, "magnetic_order": "none"}, "run_times": {"this_property": ["r²SCAN+rVV10 single point with band energies, 6 runs (12 atoms, 48 k-points): from 16 s (bands at 260 k-points) to 62 s (bands at 172 k-points) on 16 vCPUs, summing to 3.2 min.", "r²SCAN+rVV10 single point with band energies (12 atoms, 48 k-points, bands at 1 k-point): 23 s on 4 vCPUs (Intel Xeon).", "BoltzTraP2, band interpolation and Boltzmann transport (12 atoms, 6 bands, 516 irreducible k-points): 11 s on 4 vCPUs (AMD EPYC).", "Together these used 54 vCPU-minutes."]}}